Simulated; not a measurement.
{"title": "Selective deposition: binding and first reactions of Hf(NMe₂)₄ [tetrakis(dimethylamido)hafnium] on bare Ru(0001)", "notation": "A star marks what is bound to the surface. NMe₂ is dimethylamido.", "series": [{"series": "Selective deposition: Hf(NMe₂)₄ [tetrakis(dimethylamido)hafnium] on each surface", "what_changes": "the surface"}, {"series": "Selective deposition: each precursor on bare Ru(0001)", "what_changes": "the precursor"}], "method": {"slab": "The slab was cut from the bulk crystal, with 4 atomic layers. The lowest 2 are held at the bulk's places. For this record DFT relaxed all but the 32 held atoms of the slab's 64 (Ru₆₄), in a periodic cell of 10.79 by 10.79 Å at 120° (1.01 nm²) that is 27.5 Å high.", "dft": "Plane-wave PAW DFT, with a cutoff of 510 eV (around which the plane waves fade out), a 3×3 mesh of k-points shifted from Γ by 0.5 and 0.5 of a step, Gaussian smearing of 0.2 eV and a dipole correction. Each gas is one molecule in a box, at the same cutoff. Structures were converged on r²SCAN+rVV10's own forces, to 0.03 eV/Å unless a doubt says otherwise, by our optimiser, in which a learned potential only chooses the next point. Each energy is then a single point with a search for lower electronic states, magnetic ones included. The values in optB88-vdW, rev-vdW-DF2 and RPBE are such single points on r²SCAN+rVV10's structures, and not those methods' own minima or saddles. RPBE has no dispersion term, so can put a state that dispersion binds, as it does a large adsorbed molecule, far too high.", "search_for_poses": "Poses of the whole molecule were proposed by the learned potential PET-MAD-S 1.6.0 and another learned potential, from 240 starts and by brief heating. DFT relaxed 6 of the lowest. The bound state is the lowest that stayed whole, of those and of the reactions' own starts, and a lower one may exist.", "search_for_reactions": "The sorts of reaction were chosen by rule, from the molecule's groups and the face's sites. Each was searched with the potential PET-MAD (PET-MAD-S 1.6, learned from r²SCAN without spin), with D3(BJ) added, from many docked starts at a few sites of each kind and from the lowest poses, by climbing from half-made bonds and by driving them. DFT followed the likeliest paths of the likeliest sorts, going by their tops and by how firmly their products are held. A product is its own path's, and a lower one may lie at another site. A saddle has a negative curvature in DFT, and was followed down on both sides. No barrier was searched for between the gas, the bound state and a path's own start. A lower path, or another reaction altogether, may exist.", "warnings": "The optimiser's points go through the program's interface for dynamics, which can warn of a trajectory's energy whenever the search jumps to an unrelated structure. A real change of electronic state at a given structure shows against its single point, and is then listed as a doubt.", "states": "All of these are r²SCAN+rVV10's, unless a key names another method. An atom's number is its place in the cell, and a bonded neighbour is any atom within about 1.3 times the sum of the covalent radii, which at a saddle can be a mere contact. Energies count from the surface before the step, with any arriving gas far away. An imaginary wavenumber is from DFT's curvature along a direction that the optimiser's model gave, so its size is a lower limit. Where a molecule has no bound empty level, its LUMO is a state of its box. A d band's centre is taken from 10 eV below the Fermi level to 5 eV above. The dipole is the whole cell's, and is positive where its positive end is on top. Lists of vibrations hold the other atoms still, and so can give a smaller imaginary one. Positions are those of the molecule and the atoms that hold it, with the vacuum along +z."}, "known_errors": ["This method's transition states missed our check against measurements: r²SCAN+rVV10 put 18 of 19, mostly of small molecules on silicon and metals, lower against the gas than experiments do, and was off by 0.38 eV on average (76% of their mean size, or 3.7 decades in a rate at 250 °C), and rev-vdW-DF2 by 0.30 eV (59%). A second check judged r²SCAN+rVV10's mean errors by pass marks that we fixed beforehand. Its measurements are mostly of small molecules, and its desorptions mostly of weakly bound ones, near 200 K. The 55 free-energy barriers to desorption from metals were 22% off, mostly too high, which passes, but is no better than guessing one value for all (rev-vdW-DF2 was 30% off, mostly too low, and misses). Without Au and Ag r²SCAN+rVV10's error is 32%, which would miss. The 31 on bare oxides and graphite were 18% off, which passes (rev-vdW-DF2 was 29% off, and misses). The 20 prefactors of desorption were 1.5 decades off, mostly too high, which only just passes, but is no better than guessing one value for all. The 16 free-energy barriers to a first reaction on metals were 26% off, mostly too low, which misses (rev-vdW-DF2 was 26% off, mostly too low, and misses). The 14 free-energy barriers to a layer's decomposition on metals were 51% off, mostly too high, which misses, and is no better than guessing one value for all (rev-vdW-DF2 was 50% off, and misses). The worst was four times too high, in a perfect layer that left its fragments no free site, and 3 more layers gave no value. The 10 chances that a precursor reacts at a collision were 4.2 decades off, too high in 8, which misses, and is no better than guessing one value for all (rev-vdW-DF2 was 4.0 decades off, too high in 8, and misses). About half of those references are our estimates from the dose that saturates a face, whereas the calculation is for its best site. The 12 chances that H₂ or CH₄ reacts at a collision with a metal were 1.6 decades off, too high in 12, which passes (rev-vdW-DF2 was 1.0 decades off, too high in 10, and passes). The 43 full layers' densities were 27% off, which misses. On metals the outcome was right for 42 of 43 molecules that react on heating, and 18 of 27 that leave whole, which misses. Another 5 of its slowest cases hadn't ended. No rate was checked for a precursor of Mo, Ru or Hf, on a native oxide, or for any precursor on a layer.", "In r²SCAN+rVV10, 39 bound states moved by 0.02 eV on average (1% of the binding), and by 0.2 eV at most. The tops of 34 fastest reactions moved by 0.11 eV (11% of the barrier): four were lower by 0.1 to 0.5 eV, and three were higher, the worst by 0.8 and 1.2 eV. Once a slower reaction's top fell by 0.5 eV, which made it the fastest. Both searches share their potentials and their rules for sites, so they can miss the same path.", "Outside the rates, energies are electronic ones, extrapolated to no smearing, with no zero-point, thermal or entropy terms and no spin–orbit coupling. They hold for this slab and coverage, and the slab's size wasn't varied for this case.", "The face is one ideal slab, without steps, defects or impurities other than any that its description names, and it carries one such molecule in each cell.", "These are calculated steps on ideal slabs, and no forecast of whether or where a film grows, even where the methods agree. A rule that we built on such steps called 22 of 50 published cases of selective deposition rightly (44%), where always saying “no selectivity” gets 25."], "doubts": ["Some of these results are doubtful; see the notes after them."], "binding": {"value": {"quantity": "adsorption energy, which is negative where it binds. With its sign turned it's the barrier to desorption, if none lies in the way of adsorption", "eV": {"r²SCAN+rVV10": -4.0, "optB88-vdW": -3.21, "rev-vdW-DF2": -3.24, "RPBE": 0.35}, "agreement": "The slab's 3 methods with dispersion agree on the sign, and span 0.79 eV, or 20% of r²SCAN+rVV10's value. RPBE, without dispersion, has the opposite sign to r²SCAN+rVV10."}, "relaxed_poses_above_the_lowest_in_r²SCAN+rVV10_eV": "0.00, 0.09, 0.09, 0.44, 0.58, 0.89. These are the relaxations' own energies, before any search for a lower magnetic state.", "held_by": "3 bonds between its Hf and the face's Ru and 3 bonds between its N and the face's Ru", "shortest_distances_Å": {"its Hf to the face's Ru": 2.85, "its N to the face's Ru": 2.22}, "its_most_stretched_bond": "Hf–N, by 5%", "states": {"the surface alone": {"bonded_neighbours_Å": {"Ru55": "9 Ru at 2.57 to 2.70", "Ru60": "9 Ru at 2.57 to 2.70"}, "bader_charges_e": {"Ru55": -0.06, "Ru60": -0.06}, "work_function_eV": 5.15, "d_band_centres_from_the_fermi_level_eV": {"Ru55": -1.65, "Ru60": -1.65}, "dipole_e_Å": 0.02}, "the free molecule": {"bonded_neighbours_Å": {"Hf65": "N94 2.03, N67 2.03, N76 2.03, N85 2.04"}, "bader_charges_e": {"Hf65": 2.4}, "homo_lumo_gap_eV": {"r²SCAN+rVV10": 4.44}}, "the bound molecule": {"bonded_neighbours_Å": {"Ru55": "N67 2.24, 9 Ru at 2.63 to 2.88, Hf65 2.85", "Ru60": "N94 2.22, 9 Ru at 2.63 to 2.88, Hf65 2.89", "Hf65": "N76 2.09, N94 2.13, N85 2.13, N67 2.14, Ru55 2.85, Ru60 2.89, Ru59 2.89"}, "bader_charges_e": {"Ru55": -0.04, "Ru60": -0.01, "Hf65": 2.27, "sum over the atoms from the gas": 0.01}, "work_function_eV": 3.22, "dipole_e_Å": 1.07}}, "vibrations": {"method": "r²SCAN+rVV10, harmonic, with imaginary wavenumbers written as negative", "moving_atoms": "C8H24HfN4", "zero_point_energy_less_the_reactants_eV": 0.03, "wavenumbers_per_cm": [3117, 3096, 3095, 3075, 3072, 3071, 3066, 3058, 2973, 2969, 2967, 2967, 2966, 2965, 2943, 2930, 2914, 2905, 2831, 2830, 2721, 2717, 2707, 2697, 1507, 1496, 1489, 1488, 1486, 1484, 1468, 1462, 1459, 1455, 1454, 1442, 1439, 1439, 1432, 1428, 1423, 1416, 1414, 1409, 1405, 1397, 1389, 1380, 1263, 1225, 1221, 1218, 1158, 1146, 1136, 1132, 1129, 1128, 1123, 1120, 1095, 1072, 1071, 1069, 1062, 1032, 1030, 1024, 961, 933, 924, 923, 526, 522, 519, 512, 462, 457, 443, 377, 375, 349, 335, 333, 303, 293, 290, 283, 279, 264, 260, 240, 233, 221, 215, 203, 194, 185, 165, 151, 135, 134, 130, 110, 102, 97, 76, 71, 55, 50, 40]}, "positions_Å": "Ru55 1.26 5.40 12.47; Ru59 4.13 5.40 12.45; Ru60 2.69 7.89 12.45; Hf65 2.66 6.21 14.80; C66 0.73 3.75 15.05; N67 0.81 5.15 14.64; C68 -0.44 5.77 15.04; H69 0.50 3.65 16.12; H70 -0.10 3.22 14.51; H71 1.65 3.20 14.84; H72 -1.31 5.31 14.50; H73 -0.46 6.84 14.82; H74 -0.65 5.62 16.11; C75 3.71 6.82 17.57; N76 2.60 6.18 16.89; C77 1.69 5.67 17.88; H78 4.26 6.12 18.21; H79 4.44 7.23 16.86; H80 3.38 7.65 18.21; H81 0.83 5.18 17.42; H82 1.30 6.47 18.53; H83 2.17 4.93 18.54; C84 4.52 3.82 15.16; N85 4.53 5.19 14.63; C86 5.78 5.79 15.05; H87 3.61 3.28 14.89; H88 4.63 3.83 16.25; H89 5.37 3.24 14.74; H90 5.83 6.86 14.81; H91 5.95 5.64 16.12; H92 6.65 5.31 14.53; C93 1.52 9.02 15.16; N94 2.71 8.34 14.63; C95 3.86 9.13 15.05; H96 0.60 8.50 14.89; H97 1.59 9.10 16.25; H98 1.43 10.04 14.74; H99 4.81 8.63 14.81; H100 3.87 10.12 14.54; H101 3.82 9.34 16.13"}, "reactions": [{"sort": "scission of one of its C–H bonds", "equation": "Hf(NMe₂)₄ → C₈H₂₃HfN₄* + H*, by C–H scission", "reacting_bonds": {"where_the_path's_search_began": "at a C bonded to three H and one N, over one Ru atom", "bonds_to_break": ["C68–H72"], "pairs_that_the_search_drew_together": ["H72–Ru51", "C68–Ru51"]}, "outcome": "One saddle was found on the path.", "doubts": ["Some of these results are doubtful; see the notes after them."], "values": [{"quantity": "barrier, from the bound molecule to the highest saddle", "eV": {"r²SCAN+rVV10": 0.43, "optB88-vdW": 0.49, "rev-vdW-DF2": 0.4, "RPBE": 0.49}, "agreement": "The slab's 3 methods with dispersion span 0.09 eV, or 21% of r²SCAN+rVV10's value."}, {"quantity": "energy of the highest saddle, from the reactants apart", "eV": {"r²SCAN+rVV10": -3.57, "optB88-vdW": -2.73, "rev-vdW-DF2": -2.84, "RPBE": 0.85}, "agreement": "The slab's 3 methods with dispersion agree on the sign, and span 0.84 eV, or 24% of r²SCAN+rVV10's value. RPBE, without dispersion, has the opposite sign to r²SCAN+rVV10."}, {"quantity": "reaction energy with all the products on the surface, from the reactants apart", "eV": {"r²SCAN+rVV10": -4.51, "optB88-vdW": -3.55, "rev-vdW-DF2": -3.7, "RPBE": 0.05}, "agreement": "The slab's 3 methods with dispersion agree on the sign, and span 0.96 eV, or 21% of r²SCAN+rVV10's value. RPBE, without dispersion, has the opposite sign to r²SCAN+rVV10."}], "states": [{"state": "the path's start", "is": "a minimum", "energy_eV": -4.0, "lengths_Å": {"C68–H72": 1.12, "H72–Ru51": 2.18, "C68–Ru51": 2.89}, "bonded_neighbours_Å": {"Ru51": "9 Ru at 2.55 to 2.72", "C68": "H73 1.09, H74 1.10, H72 1.12, N67 1.46", "H72": "C68 1.12"}, "bader_charges_e": {"Ru51": -0.03, "C68": 0.34, "H72": -0.02, "sum over the atoms from the gas": 0.01}, "work_function_eV": 3.23, "dipole_e_Å": 1.07, "other_bonds_since_the_reactants": "Ru55–Hf65, Ru55–N67, Ru59–Hf65, Ru59–N85, Ru60–Hf65 and Ru60–N94 formed"}, {"state": "the saddle", "is": "a saddle", "energy_eV": -3.57, "lengths_Å": {"C68–H72": 1.52, "H72–Ru51": 1.66, "C68–Ru51": 2.28}, "imaginary_wavenumber_per_cm": 969, "bonded_neighbours_Å": {"Ru51": "H72 1.66, C68 2.28, 9 Ru at 2.63 to 2.76", "C68": "H73 1.09, H74 1.10, N67 1.44, Ru51 2.28", "H72": "Ru51 1.66"}, "bader_charges_e": {"Ru51": 0.04, "C68": 0.22, "H72": -0.04, "sum over the atoms from the gas": -0.1}, "work_function_eV": 3.26, "dipole_e_Å": 1.05, "other_bonds_since_the_reactants": "Ru55–Hf65, Ru55–N67, Ru59–Hf65, Ru59–N85, Ru60–Hf65 and Ru60–N94 formed"}, {"state": "the path's end", "is": "a minimum", "energy_eV": -4.51, "lengths_Å": {"C68–H72": 2.78, "H72–Ru51": 1.85, "C68–Ru51": 2.13}, "bonded_neighbours_Å": {"Ru51": "H72 1.85, C68 2.13, 9 Ru at 2.61 to 2.76", "C68": "H74 1.10, H73 1.14, N67 1.45, Ru51 2.13, Ru56 2.46", "H72": "Ru51 1.85, Ru62 1.87, Ru63 1.94"}, "bader_charges_e": {"Ru51": 0.17, "C68": 0.13, "H72": -0.29, "sum over the atoms from the gas": -0.48}, "work_function_eV": 3.31, "dipole_e_Å": 1.02, "other_bonds_since_the_reactants": "Ru55–Hf65, Ru55–N67, Ru56–C68, Ru56–H73, Ru59–Hf65, Ru59–N85, Ru60–Hf65, Ru60–N94 and 2 more formed"}], "vibrations_at_its_top": {"method": "r²SCAN+rVV10, harmonic, with imaginary wavenumbers written as negative", "moving_atoms": "C8H24HfN4Ru", "zero_point_energy_less_the_reactants_eV": -0.12, "wavenumbers_per_cm": [3113, 3098, 3088, 3066, 3063, 3059, 3035, 3010, 2993, 2972, 2969, 2963, 2962, 2949, 2944, 2932, 2915, 2907, 2836, 2835, 2811, 2768, 2766, 1923, 1507, 1489, 1487, 1480, 1477, 1472, 1462, 1459, 1454, 1452, 1444, 1443, 1439, 1433, 1430, 1426, 1422, 1416, 1411, 1407, 1404, 1393, 1262, 1244, 1224, 1221, 1160, 1152, 1146, 1145, 1138, 1132, 1130, 1121, 1101, 1095, 1074, 1073, 1069, 1033, 1029, 1020, 964, 931, 923, 921, 769, 590, 524, 521, 519, 515, 471, 440, 409, 396, 367, 346, 329, 314, 301, 288, 286, 274, 267, 262, 256, 238, 232, 219, 207, 202, 195, 177, 168, 162, 159, 150, 148, 134, 128, 116, 103, 96, 78, 68, 56, 52, 41, -976]}, "positions_Å": {"the saddle": "Ru51 -1.36 5.46 12.38; Ru55 1.27 5.38 12.42; Ru59 4.12 5.40 12.45; Ru60 2.69 7.90 12.44; Hf65 2.55 6.21 14.77; C66 0.68 3.84 15.12; N67 0.66 5.18 14.54; C68 -0.70 5.67 14.55; H69 0.33 3.86 16.15; H70 0.02 3.14 14.56; H71 1.68 3.40 15.09; H72 -1.64 4.72 13.83; H73 -0.77 6.76 14.54; H74 -1.24 5.31 15.44; C75 3.40 6.62 17.67; N76 2.28 6.22 16.84; C77 1.10 6.08 17.65; H78 3.67 5.83 18.40; H79 4.29 6.83 17.08; H80 3.17 7.52 18.25; H81 0.22 5.87 17.04; H82 0.89 7.00 18.22; H83 1.20 5.27 18.40; C84 4.46 3.79 15.15; N85 4.42 5.17 14.66; C86 5.66 5.80 15.11; H87 3.60 3.21 14.81; H88 4.51 3.77 16.24; H89 5.36 3.26 14.76; H90 5.68 6.86 14.90; H91 5.82 5.63 16.19; H92 6.54 5.34 14.60; C93 1.47 8.94 15.16; N94 2.68 8.32 14.61; C95 3.82 9.08 15.12; H96 0.57 8.37 14.90; H97 1.54 9.03 16.25; H98 1.32 9.96 14.73; H99 4.77 8.63 14.83; H100 3.81 10.11 14.70; H101 3.77 9.18 16.21", "the path's end": "Ru51 -1.35 5.50 12.36; Ru55 1.31 5.39 12.38; Ru56 -0.04 7.77 12.32; Ru59 4.12 5.40 12.45; Ru60 2.71 7.92 12.45; Ru62 -2.71 3.10 12.30; Ru63 -4.05 5.46 12.29; Hf65 2.58 6.33 14.78; C66 0.36 4.22 15.12; N67 0.66 5.48 14.46; C68 -0.54 6.25 14.18; H69 -0.20 4.39 16.05; H70 -0.27 3.56 14.48; H71 1.28 3.68 15.36; H72 -2.65 4.64 13.36; H73 -0.29 7.37 14.23; H74 -1.30 6.16 14.97; C75 3.35 6.74 17.72; N76 2.25 6.41 16.84; C77 1.00 6.44 17.57; H78 3.49 5.97 18.51; H79 4.29 6.83 17.18; H80 3.18 7.70 18.24; H81 0.15 6.33 16.91; H82 0.88 7.40 18.10; H83 0.95 5.65 18.34; C84 4.20 3.74 15.15; N85 4.34 5.13 14.69; C86 5.60 5.64 15.24; H87 3.29 3.28 14.76; H88 4.19 3.70 16.25; H89 5.04 3.12 14.79; H90 5.72 6.70 15.04; H91 5.64 5.45 16.33; H92 6.46 5.12 14.79; C93 1.72 9.21 15.18; N94 2.82 8.43 14.61; C95 4.06 9.08 15.03; H96 0.76 8.72 15.05; H97 1.89 9.37 16.25; H98 1.65 10.21 14.70; H99 4.95 8.53 14.71; H100 4.14 10.10 14.60; H101 4.08 9.20 16.13"}, "notes_on_the_results": {"doubts": ["In the saddle the molecule comes within 2.8 Å of its periodic image, so the values are those of a crowded layer."]}}, {"sort": "scission of its Hf–NMe₂ bond", "equation": "Hf(NMe₂)₄ → Hf(NMe₂)₃* + NMe₂*", "reacting_bonds": {"where_the_path's_search_began": "over one Ru atom", "bonds_to_break": ["Hf65–N67"], "pairs_that_the_search_drew_together": ["Hf65–Ru55", "N67–Ru55"]}, "outcome": "Two saddles were found on the path.", "doubts": ["Some of these results are doubtful; see the notes after them."], "values": [{"quantity": "barrier, from the bound molecule to the highest saddle", "eV": {"r²SCAN+rVV10": 0.8, "optB88-vdW": 0.65, "rev-vdW-DF2": 0.68, "RPBE": 0.65}, "agreement": "The slab's 3 methods with dispersion span 0.15 eV, or 19% of r²SCAN+rVV10's value."}, {"quantity": "energy of the highest saddle, from the reactants apart", "eV": {"r²SCAN+rVV10": -3.19, "optB88-vdW": -2.56, "rev-vdW-DF2": -2.56, "RPBE": 1.0}, "agreement": "The slab's 3 methods with dispersion agree on the sign, and span 0.63 eV, or 20% of r²SCAN+rVV10's value. RPBE, without dispersion, has the opposite sign to r²SCAN+rVV10."}, {"quantity": "reaction energy with all the products on the surface, from the reactants apart", "eV": {"r²SCAN+rVV10": -3.94, "optB88-vdW": -3.22, "rev-vdW-DF2": -3.24, "RPBE": 0.33}, "agreement": "The slab's 3 methods with dispersion agree on the sign, and span 0.72 eV, or 18% of r²SCAN+rVV10's value. RPBE, without dispersion, has the opposite sign to r²SCAN+rVV10."}], "notes": ["Where two minima follow each other on the path, the saddle between them wasn't located. They can differ in conformation or in bonding."], "states": [{"state": "saddle 2", "is": "a saddle", "energy_eV": -3.19, "lengths_Å": {"Hf65–N67": 3.46, "Hf65–Ru55": 2.65, "N67–Ru55": 2.87}, "imaginary_wavenumber_per_cm": 111, "bonded_neighbours_Å": {"Ru55": "9 Ru at 2.62 to 2.84, Hf65 2.65", "Hf65": "N85 2.07, N94 2.12, N76 2.13, Ru55 2.65, Ru56 2.82, Ru51 2.91", "N67": "C66 1.45, C68 1.46, Ru54 2.03"}, "bader_charges_e": {"Ru55": -0.31, "Hf65": 2.13, "N67": -1.05, "sum over the atoms from the gas": 0.02}, "work_function_eV": 3.16, "dipole_e_Å": 1.11, "other_bonds_since_the_reactants": "Ru51–Hf65, Ru51–N76, Ru54–N67, Ru56–Hf65 and Ru56–N94 formed"}, {"state": "the path's end", "is": "a minimum", "energy_eV": -3.94, "lengths_Å": {"Hf65–N67": 4.9, "Hf65–Ru55": 2.58, "N67–Ru55": 4.25}, "bonded_neighbours_Å": {"Ru55": "Hf65 2.58, 9 Ru at 2.59 to 2.85", "Hf65": "N85 2.06, N94 2.11, N76 2.13, Ru55 2.58, Ru51 2.88, Ru56 2.94", "N67": "C66 1.46, C68 1.46, Ru54 2.12, Ru53 2.20"}, "bader_charges_e": {"Ru55": -0.44, "Hf65": 2.11, "N67": -1.05, "sum over the atoms from the gas": -0.03}, "work_function_eV": 3.15, "dipole_e_Å": 1.12, "other_bonds_since_the_reactants": "Ru51–Hf65, Ru51–N76, Ru53–N67, Ru54–N67, Ru56–Hf65 and Ru56–N94 formed"}], "notes_on_the_results": {"doubts": ["In saddle 2 the molecule comes within 2.3 Å of its periodic image, so the values are those of a crowded layer."]}}], "rates": {"about": "Rates are by transition-state theory, from each named method's energies on r²SCAN+rVV10's structures, with a value for each temperature. The spread is the range of the methods' logarithms. rev-vdW-DF2 and optB88-vdW are close kin, so their agreement shows little. Gases are ideal, with their translation, rigid rotation, symmetry number and spin. Calculated vibrations are r²SCAN+rVV10's harmonic ones, of the whole molecule and of the surface's light atoms that it engages. A small imaginary one counts as real, and any under 50 cm⁻¹ is raised to that. Estimated vibrations come from a rule of ours, which turns a gas's rigid motions into soft vibrations and is fitted to calculated ones, so their prefactors are only typical ones. On 919 calculated states, most of them outside that fit, it misses the free energy's thermal part by 12% on average (about 13-fold in a rate at 280 °C), and by far more with bulky ligands, so it's shifted to match a like calculated state where there is one. Every site is taken to cover 0.2 nm², to match the calculated one, to ignore its neighbours and to trap each molecule that strikes it while it's empty. Desorption follows from that by detailed balance. “At once” marks a constant over kT/h, about 10¹³ s⁻¹, where this theory fails and no spread is given. A reaction's rate is how fast an unreacted site is converted for good, if that were its only reaction. A product can fall back until its by-product leaves, or until a further step uses it up, which is assumed to take a second. Only the time that a site spends unreacted is counted, so a rate can exceed that step's. An H atom that splits off an arriving molecule on a metal is assumed not to return. The rate includes the wait for a molecule, so it can't exceed the collisions, and methods that all reach that limit may still differ on the barrier. Tunnelling, other conformers and a weakly bound molecule's free gliding are left out, so the spread isn't the whole error. These are single steps on an ideal face, and not rates of growth.", "celsius": [150, 250, 350, 450], "gas_pressure_Pa": 10, "log10_collisions_with_a_site_per_second": [4.1, 4.1, 4.0, 4.0], "the_whole_molecule": {"vibrations": "calculated", "entropy_of_adsorption_J_per_mol_K_at_250_C_and_1_bar": -302, "desorption": {"log10_prefactor_per_second_at_250_C": 23.6, "arrhenius_activation_energy_eV_at_250_C": {"r²SCAN+rVV10": 3.99, "rev-vdW-DF2": 3.23, "optB88-vdW": 3.2}, "log10_rate_constant_per_second": {"r²SCAN+rVV10": [-23.9, -14.8, -8.6, -4.2], "rev-vdW-DF2": [-14.8, -7.4, -2.5, 1.1], "optB88-vdW": [-14.5, -7.2, -2.3, 1.3], "spread": [9.4, 7.6, 6.3, 5.5]}}, "log10_share_of_sites_taken_if_it_did_not_react": {"r²SCAN+rVV10": [0.0, 0.0, 0.0, 0.0], "rev-vdW-DF2": [0.0, 0.0, 0.0, 0.0], "optB88-vdW": [0.0, 0.0, 0.0, 0.0], "spread": [0.0, 0.0, 0.0, 0.0]}}, "reactions": [{"equation": "Hf(NMe₂)₄ → C₈H₂₃HfN₄* + H*, by C–H scission", "vibrations": "calculated", "over_its_transition_state_from_the_bound_molecule": {"log10_prefactor_per_second_at_250_C": 13.1, "arrhenius_activation_energy_eV_at_250_C": {"r²SCAN+rVV10": 0.32, "rev-vdW-DF2": 0.3, "optB88-vdW": 0.38}, "log10_rate_constant_per_second": {"r²SCAN+rVV10": [9.4, 10.1, 10.6, 10.9], "rev-vdW-DF2": [9.6, 10.3, 10.8, 11.1], "optB88-vdW": [8.6, 9.5, 10.1, 10.5], "spread": [1.0, 0.8, 0.7, 0.6]}}, "log10_reverse_rate_constant_per_second": {"r²SCAN+rVV10": [1.7, 3.9, 5.4, 6.5], "rev-vdW-DF2": [2.6, 4.6, 6.0, 7.0], "optB88-vdW": [3.1, 5.0, 6.4, 7.3], "spread": [1.4, 1.1, 1.0, 0.8]}, "log10_chance_that_a_colliding_molecule_reacts_before_it_leaves": {"r²SCAN+rVV10": [0.0, 0.0, 0.0, 0.0], "rev-vdW-DF2": [0.0, 0.0, 0.0, 0.0], "optB88-vdW": [0.0, 0.0, 0.0, 0.0], "spread": [0.0, 0.0, 0.0, 0.0]}, "log10_rate_per_site_per_second_if_it_were_the_only_reaction": {"r²SCAN+rVV10": [4.1, 4.1, 4.0, 4.0], "rev-vdW-DF2": [4.1, 4.1, 4.0, 4.0], "optB88-vdW": [4.1, 4.1, 4.0, 4.0], "spread": [0.0, 0.0, 0.0, 0.0]}}, {"equation": "Hf(NMe₂)₄ → Hf(NMe₂)₃* + NMe₂*", "note": "By r²SCAN+rVV10 at 150 °C its product mostly falls back, so its rate rests on the assumed further step, and would be higher if that is quicker, as when its parts move apart on the metal or one of them desorbs.", "vibrations": "calculated and estimated", "over_its_transition_state_from_the_bound_molecule": {"log10_prefactor_per_second_at_250_C": 13.1, "log10_rate_constant_per_second": {"r²SCAN+rVV10": [4.2, 5.9, 7.1, 7.9], "rev-vdW-DF2": [5.7, 7.1, 8.1, 8.8], "optB88-vdW": [6.0, 7.4, 8.3, 9.0], "spread": [1.8, 1.5, 1.2, 1.1]}}, "log10_rate_per_site_per_second_if_it_were_the_only_reaction": {"r²SCAN+rVV10": [0.4, 0.3, 0.2, 0.2], "rev-vdW-DF2": [1.1, 0.8, 0.7, 0.6], "optB88-vdW": [1.1, 0.8, 0.7, 0.6], "spread": [0.7, 0.5, 0.5, 0.4]}}]}, "notes_on_the_results": {"doubts": ["The bound molecule comes within 2.8 Å of its periodic image, so its energy includes that contact."]}, "run_times": ["placing of the adsorbate's starts, by geometry alone: 5 s on 4 vCPUs (AMD EPYC).", "relaxations with a learned potential, and not DFT, 2 runs (101 atoms): 1 to 56 s each on one shared H100.", "anneals by molecular dynamics, and relaxations with a learned potential, and not DFT, 3 runs (101 atoms): 37 to 64 s each on one shared H100.", "search for poses with the learned potential PET-MAD-S 1.6.0 and D3 (101 atoms): 1,190 s on 16 vCPUs (AMD EPYC).", "r²SCAN+rVV10 relaxation, with the learned potential PET-MAD choosing the steps, 9 runs (64 to 101 atoms): 88 to 481 s each on 16 vCPUs (AMD EPYC).", "r²SCAN+rVV10 single point, with a search for lower electronic states, 13 runs (64 to 101 atoms): 669 to 1,252 s each on 16 vCPUs (AMD EPYC).", "r²SCAN+rVV10 relaxation of a molecule in the DFT code, with the learned potential PET-MAD choosing the steps (37 atoms): 169 s on 16 vCPUs (AMD EPYC).", "r²SCAN+rVV10 single point of a molecule in the DFT code, with a search for lower electronic states (37 atoms): 47 s on 16 vCPUs (AMD EPYC).", "search for the step's paths with the learned potential PET-MAD and D3(BJ), 2 runs (101 atoms): 3,295 to 3,448 s each on 16 vCPUs (AMD EPYC).", "r²SCAN+rVV10 search for saddles and their ends in the DFT code, with the learned potential PET-MAD choosing the steps, 2 runs (101 atoms): 2,987 to 9,019 s each on 16 vCPUs (AMD EPYC).", "rev-vdW-DF2 single point of a molecule in the DFT code, with a search for lower electronic states (37 atoms): 23 s on 16 vCPUs (AMD EPYC).", "optB88-vdW single point of a molecule in the DFT code, with a search for lower electronic states (37 atoms): 24 s on 16 vCPUs (AMD EPYC).", "RPBE single point of a molecule in the DFT code, with a search for lower electronic states (37 atoms): 21 s on 16 vCPUs (AMD EPYC).", "rev-vdW-DF2 single point, with a search for lower electronic states, 2 runs (64 to 101 atoms): 237 to 523 s each on 16 vCPUs (AMD EPYC).", "optB88-vdW single point, with a search for lower electronic states, 2 runs (64 to 101 atoms): 221 to 420 s each on 16 vCPUs (AMD EPYC).", "RPBE single point, with a search for lower electronic states, 2 runs (64 to 101 atoms): 198 to 441 s each on 16 vCPUs (AMD EPYC).", "rev-vdW-DF2 single points on 3 structures in the DFT code, with a search for lower electronic states (101 atoms): 944 s on 16 vCPUs (AMD EPYC).", "optB88-vdW single points on 3 structures in the DFT code, with a search for lower electronic states (101 atoms): 907 s on 16 vCPUs (AMD EPYC).", "RPBE single points on 3 structures in the DFT code, with a search for lower electronic states (101 atoms): 929 s on 16 vCPUs (AMD EPYC).", "rev-vdW-DF2 single points on 4 structures in the DFT code, with a search for lower electronic states (101 atoms): 1,526 s on 16 vCPUs (AMD EPYC).", "optB88-vdW single points on 4 structures in the DFT code, with a search for lower electronic states (101 atoms): 1,804 s on 16 vCPUs (AMD EPYC).", "RPBE single points on 4 structures in the DFT code, with a search for lower electronic states (101 atoms): 1,340 s on 16 vCPUs (AMD EPYC).", "r²SCAN+rVV10 force constants by finite differences in the DFT code, 11 runs (37 to 101 atoms): 387 to 4,911 s each on 16 vCPUs (AMD EPYC)."]}